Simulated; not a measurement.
{"material": "amorphous In₇₉Zn₁₁Al₁₀ oxide", "nominal_atomic_percent": {"Al": 4.09, "In": 32.31, "O": 59.1, "Zn": 4.5}, "how_its_cells_were_made": "The learned potential PET-MAD-S 1.6 cooled 6 melts of about 99 atoms (starting temperature 3100 to 3600 K) at 69 to 230 K/ps, with its pressure corrected to DFT's, to 45% of their starting temperature, and then to 300 K in a few ps. VASP, in r²SCAN+rVV10 without spin, then relaxed each glass's atoms and volume at 0 K. Springs kept the hot anions from pairing. So fast a quench leaves more disorder than a real glass has, and the composition may really crystallise or unmix.", "cell": "Number 5 of 6. One cell's values scatter about the glass's.", "atoms_in_the_cell": {"Al": 4, "In": 32, "O": 58, "Zn": 4}, "structure": {"method": "A learned potential's quench, last relaxed in r²SCAN+rVV10 by our DFT code.", "cubic_cell_side_angstrom": 10.884, "positions_angstrom": {"Al": [[10.56, 0.29, 0.28], [8.95, 6.45, 9.98], [5.23, 0.19, 9.8], [6.59, 9.78, 6.84]], "In": [[1.75, 2.15, 1.41], [0.71, 10.47, 6.62], [5.71, 6.76, 8.21], [0.85, 7.94, 0.36], [4.79, 5.75, 5.36], [9.6, 2.65, 2.55], [0.47, 7.57, 5.41], [7.21, 5.29, 1.78], [3.91, 1.14, 3.76], [4.38, 3.9, 2.26], [8.82, 3.11, 10.43], [2.74, 5.56, 7.93], [9.93, 2.18, 5.64], [4.19, 1.29, 6.94], [0.99, 4.88, 10.53], [1.93, 3.55, 5.0], [8.23, 7.26, 6.36], [6.74, 3.84, 7.48], [6.99, 3.24, 4.47], [8.75, 10.29, 4.64], [6.85, 0.84, 2.11], [0.94, 2.24, 8.54], [8.36, 0.8, 8.38], [9.02, 8.33, 1.9], [0.74, 10.16, 3.03], [2.89, 7.12, 3.05], [6.08, 8.53, 3.39], [4.31, 6.54, 0.31], [3.96, 9.91, 1.37], [4.39, 3.41, 9.95], [10.11, 4.87, 7.25], [10.36, 5.48, 3.41]], "O": [[2.35, 3.79, 9.17], [2.75, 2.98, 3.18], [3.69, 2.54, 0.73], [0.88, 9.13, 9.5], [7.84, 9.97, 2.71], [5.61, 2.23, 3.1], [3.84, 10.01, 10.15], [10.28, 1.07, 7.51], [10.75, 0.36, 4.83], [2.85, 1.57, 5.43], [4.69, 1.62, 8.93], [0.62, 3.35, 6.66], [10.18, 8.8, 3.84], [5.06, 4.75, 8.54], [5.72, 2.65, 6.11], [5.09, 10.4, 3.18], [8.67, 6.11, 8.23], [0.25, 3.66, 1.12], [6.58, 10.49, 8.81], [2.52, 6.4, 10.04], [10.78, 1.05, 1.93], [2.03, 8.65, 1.95], [10.86, 3.46, 4.07], [6.57, 5.78, 6.46], [4.38, 7.61, 4.49], [8.49, 4.41, 3.19], [10.55, 9.6, 1.06], [7.86, 0.08, 6.48], [8.51, 8.01, 10.67], [8.4, 1.63, 4.09], [8.37, 5.11, 0.04], [7.18, 8.8, 5.24], [10.43, 3.77, 9.19], [7.06, 8.31, 7.75], [5.71, 4.86, 3.67], [10.72, 6.56, 9.95], [1.42, 6.13, 4.2], [1.12, 1.07, 10.43], [4.9, 10.21, 6.53], [1.91, 9.15, 5.43], [0.88, 6.31, 7.28], [9.7, 6.17, 5.4], [8.52, 3.61, 6.28], [5.73, 7.48, 10.08], [7.92, 2.49, 1.32], [5.8, 0.07, 0.54], [9.21, 0.9, 10.27], [4.64, 7.97, 1.82], [3.08, 5.53, 1.75], [7.45, 7.16, 2.61], [3.97, 7.12, 7.15], [5.5, 4.74, 0.64], [10.49, 6.74, 1.78], [2.16, 0.6, 7.79], [3.3, 4.59, 6.11], [7.47, 2.62, 8.94], [10.21, 8.74, 6.83], [2.51, 0.32, 2.36]], "Zn": [[0.19, 7.8, 8.36], [3.71, 8.75, 6.04], [2.19, 10.49, 9.46], [7.09, 8.87, 9.81]]}}, "density": {"method": "The volume that VASP's r²SCAN+rVV10 gave after the learned potential's quench.", "known_error": "It was 4% from the measured density (root mean square) in 45 oxide glasses and dense films.", "g_per_cm3": 6.4}, "thermal_conductivity": {"method": "Calculated by the harmonic theory of Allen and Feldman, in r²SCAN+rVV10 without spin, by our plane-wave PAW DFT code. That relaxed the cell's atoms again at its volume, to 0.003 eV/Å, and found its force constants by perturbation theory, at 500 eV and Γ. They were interpolated to 4×4×4 wavevectors, with the long-ranged forces of the Born charges. A mode's diffusivity sums its couplings to the others by the heat flux, and we gave that sum's delta function a Gaussian's standard deviation of 1.1 meV, which is four spacings of the lower half of the modes. The modes have Bose–Einstein statistics, and the structure is frozen at every temperature. Anharmonicity, the long free paths of sound waves, any electrons' heat and a film's interfaces are left out.", "known_error": "It usually reads low, and it failed its check on films. For about 55 bulk oxide glasses at room temperature, it gave a median 0.8 of the measured value, and 0.65 to 1.1 for eight in ten. About a quarter of those were measured as diffusivities, which we multiplied by our own heat capacities. For 19 oxide and nitride films the median was 0.8 too, but that range was 0.5 to 1.6, and it predicted the changes between one laboratory's films no better than assuming none. In–Zn and In–Ga–Zn oxides read 0.45 to 0.75, and no oxide of Hf or Zr could be checked. Other temperatures are nearly unchecked, and the cold values can be much lower still, as Si₃N₄'s was at 100 K.", "at_300_k_w_per_m_k": 0.757, "along_x_y_and_z_at_300_k_w_per_m_k": [0.719, 0.764, 0.789], "by_temperature_w_per_m_k": {"100 K": 0.43, "150 K": 0.561, "200 K": 0.652, "250 K": 0.715, "300 K": 0.757, "400 K": 0.808, "500 K": 0.836, "600 K": 0.852}}, "dielectric_response": {"method": "Perturbation theory in r²SCAN+rVV10 by our DFT code, on a shifted 2×2×2 mesh, with the ions' part from the harmonic modes at Γ. One soft mode can dominate that part in a cell.", "known_error": "These weren't themselves checked against measurements. In 356 oxide cells both constants were a median 2% above those of a method in VASP, whose static constant erred by about 25% against measured oxides. That one was 1.6 to 1.8 times too high for five of nine films with much La or Zr, and only 0.4 to 0.6 of the four highest measured constants, those of Nb₂O₅, SrTa₂O₆, LaLuO₃ and a bismuth borate.", "electronic_dielectric_constant": 4.26, "static_dielectric_constant": 13.9, "mean_born_charges_e": {"Al": 2.76, "In": 3.22, "O": -2.11, "Zn": 2.11}}, "notes_on_the_results": {"remarks": ["1 of the 6 melts showed Bragg peaks at first, and ended amorphous only when cooled again, faster."]}, "run_times": ["r²SCAN+rVV10 relaxation, perturbation theory with a field and Allen–Feldman sums in our DFT code (98 atoms): 612 s on 16 vCPUs (AMD EPYC)."]}